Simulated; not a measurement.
{"formula": "MnNi", "space_group": "Pm-3m", "property": "relaxed structure and ground state", "method": {"name": "r²SCAN+D3", "program": "dft", "in_general": "The crystal is relaxed with density functional theory in a plane-wave PAW code, using r²SCAN+D3, with spin. That is r²SCAN, a meta-GGA functional, with the D3(BJ) correction for dispersion forces. DFT starts from a learned potential's guess (PET-MAD or PET-OMat) where that lies near the starting structure, and from the starting structure too where the guess goes far. A few collinear magnetic orders are tried wherever a moment survives, and the relaxation keeps the starting symmetry unless such an order lowers it. All this is at 0 K, for perfectly ordered crystals, without zero-point energy, spin–orbit coupling or a Hubbard U. D3 adds an attraction between pairs of atoms, whose strength goes by their elements and their numbers of neighbours. It is used with Becke–Johnson damping and without its three-body term. D4 has one, but its pair terms differ too, since they depend on charges and have other fitted numbers. In the binding between layers, chains or molecules, that difference outweighed the triples in about half of 38 crystals that we compared. For some elements the pairs' strength can change abruptly with the number of neighbours, which put steps of up to 75 meV per atom in the energies of their measured crystals as we scaled the cells. Such steps turned up with Cr, Mn, Fe, Co, Ni, Ge, Mo, Tc, Ru, Pd, In, Sn, W, Re, Tl and Pb, though seldom with some of them.", "caveats": ["In our tests, without D3, r²SCAN made most magnetic metals' net moments too large, a few by over half. A weak moment can be several times too large, and even a large one may not be real."]}, "notes": ["In our tests, without D3, r²SCAN made most magnetic metals' net moments too large, a few by over half. A weak moment can be several times too large, and even a large one may not be real.", "The dispersion term of r²SCAN+D3 can change abruptly with an atom's number of neighbours. As we scaled measured crystals' cells, this put steps of up to 75 meV per atom in the energies of some with Mn, and of up to 15 meV per atom in the energies of some with Ni. We didn't check this crystal or its elements' references for such a step. One could make its cell and energy wrong."], "values": {"volume_Å3_per_atom": 12.29, "density_g_per_cm3": 7.68, "formation_energy_eV_per_atom": -0.286, "band_gap_eV": 0.0, "magnetic_order": "ferromagnetic", "net_spin_moment_μB_per_formula_unit": 4.79, "largest_atomic_spin_moment_μB": 3.76}, "structure": {"cell": {"a": 2.908}, "sites": [["Mn", "1a", 0, 0, 0], ["Ni", "1b", 0.5, 0.5, 0.5]], "relaxed_in": "r²SCAN+D3", "starting_structure": "a calculated one from the Open Quantum Materials Database", "before_relaxation": {"space_group": "P4/mmm", "cell": {"a": 2.703, "c": 3.289}, "sites": [["Mn", "1a", 0, 0, 0], ["Ni", "1d", 0.5, 0.5, 0.5]]}}, "notes_on_the_results": {"notes": ["Relaxed MnNi: space group Pm-3m, 2 atoms in the primitive cell, 12.29 Å³ per atom, 7.68 g/cm³", "The crystal began in space group P4/mmm with 2 atoms in the primitive cell, and ended within 0.03 Å of this higher symmetry.", "Neighbours: Mn has 8 Ni at 2.52 Å and 6 Mn at 2.91 Å. Ni has 8 Mn at 2.52 Å and 6 Ni at 2.91 Å.", "DFT ends in this structure both from the starting structure and from a learned potential's guess.", "Formation energy: −0.286 eV per atom, from antiferromagnetic δ-Mn (space group Im-3m, not its usual form) and ferromagnetic fcc Ni (space group Fm-3m).", "Magnetism: ferromagnetic, with a net moment of 4.79 μB per formula unit (μ₀M = 2.269 T). The moments within atomic spheres, whose radii are about 0.4 of each atom's shortest bond and so grow with it, are Mn 3.76, Ni 1.01 μB.", "This is the lowest state found from 11 collinear starts. On the structure relaxed from parallel spins, rougher runs with fewer k-points give the states these energies in meV per Mn or Ni atom, by the share of Mn–Mn pairs that are opposed: parallel, 0; 1/6 at 2.91 Å, +78; half at 2.91 Å, +124; all at 2.91 Å, +136. One opposed order ends in a cell of another shape, which differs from this one by a strain of up to 20%, and lies 8.5 meV per Mn or Ni atom above this state. That isn't a coupling of the spins, so the list's differences are counted instead. An order that turns over less often, as with two layers up and two down, or unevenly, as with one spin in four, lies closer to parallel spins, at +76 meV per Mn or Ni atom with the full k-points, but isn't counted as the best other state. At least one more order whose period is longer than the shortest in its direction lies closer too, and isn't counted either. The list leaves out further states, from +136 up.", "Band gap (r²SCAN+D3): none, so it is a metal. The density of states at the Fermi level, averaged over about 0.1 eV, is 0.52 per eV per atom. Its spin polarisation is 42%, in favour of the minority spin. It isn't a half-metal: the minority spin has a gap of 0.36 eV, but the Fermi level lies 0.27 eV above it."]}, "run_times": {"this_calculation": ["The learned potential PET-OMat, first guess at the structure, which DFT may not use (2 atoms): 12 s on 4 vCPUs (AMD EPYC).", "r²SCAN+D3 single point, 15 runs (spin-polarised): from 3 s (2 atoms, 320 k-points) to 21 s (8 atoms, 864 k-points) on 4 vCPUs (AMD EPYC), summing to 1.9 min.", "r²SCAN+D3 single point (8 atoms, 500 k-points, spin-polarised, light settings): 11 s on 16 vCPUs (Intel Xeon).", "r²SCAN+D3 relaxation, 5 runs (spin-polarised): from 9 s (2 atoms, 1,372 k-points, 6 steps) to 22 s (2 atoms, 3,564 k-points, 12 steps) on 4 vCPUs (AMD EPYC), summing to 72 s.", "r²SCAN+D3 relaxation, 8 runs (spin-polarised): from 7 s (4 atoms, 800 k-points, 5 steps) to 54 s (4 atoms, 4,212 k-points, 5 steps) on 16 vCPUs (Intel Xeon), summing to 2.9 min.", "r²SCAN+D3 single point (2 atoms, 2,000 k-points, spin-polarised, light settings): 5 s on 4 vCPUs (AMD EPYC).", "r²SCAN+D3 single point with band energies, 3 runs (2 atoms, 8,192 k-points, spin-polarised): from 6 s (bands at 4 k-points) to 10 s (bands at 288 k-points) on 4 vCPUs (AMD EPYC), summing to 22 s.", "s-dftd3, D3 dispersion energies at several volumes (2 atoms): 2 s on 4 vCPUs (AMD EPYC).", "Together these used 64 vCPU-minutes."]}}